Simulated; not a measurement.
{"property": "migration barrier, by several methods", "host": "ZrO2", "host_structure": "monoclinic", "defect": "interstitial Co", "charge": 3, "unpaired_electrons": 2, "definition": "The highest point of the lowest path that was found on which the guest can travel without end in at least one direction, counted from the defect's lowest form (a form is a relaxed local minimum), at a fixed charge and spin. As for diffusion in equilibrium, the path needn't pass through that form, though a guest that starts there has to get out of it first. The guest may take a host atom's site while that atom stays beside it (within 3.3 Å for the lowest form, unless the path has a lower one, and about 4.7 Å on the way, or 0.3 Å more in the larger cell). It leaves out the energy to form the defect, and any trapping at others. That path is r²SCAN's, for travel within the (1 0 0) plane. A rough first look in r²SCAN tried the charges +3, +2, +1 and 0. This one was taken as the lowest of those over part of the gap. It needn't be the stable one at a given Fermi level.", "in_every_method": "The structures are r²SCAN's, in fixed supercells on the host's r²SCAN lattice, and the other methods' values are at those. A method shares the doubts of those that it builds on. There is no zero-point, thermal or spin–orbit term, and the two functionals have no added dispersion term. The number of unpaired electrons is held. A charged cell has a uniform background, and no correction, which would nearly cancel in a barrier.", "check_against_measurements": "The only measured barriers of interstitials in oxides were of H, Li and He in TiO₂, SnO₂ and In₂O₃. The methods agreed far better with each other than with those. The search can miss a lower form or path, which no later method would mend, and a measured barrier can include trapping or be along a harder direction.", "methods": [{"method": "r²SCAN", "program": "dft", "how": "Plane-wave PAW DFT, on the host's r²SCAN lattice, with the supercell fixed and all atoms free. Forms were relaxed from many starts and joined by climbing-image elastic bands, in r²SCAN at 420 eV, in 96 sites with one mean-value k-point. The search then went on from its low forms and hops in 240 sites with the Γ point. In all it took 231 relaxations and 155 bands in r²SCAN. r²SCAN's barrier is from single points on the deciding structures, at 520 eV with one mean-value k-point. Those runs were made earlier, and aren't among the times below.", "known_error": "It missed 5 measured barriers in oxides by 0.42 eV on average (at worst 1.16 too low).", "doubts": ["Some of these results are doubtful; see the notes after them."], "barrier_eV": 3.1, "notes_on_the_results": {"doubts": ["If the spin changes on the way, to 4 unpaired electrons, the barrier in r²SCAN could be as low as 2.93 eV. The crossing between the spins wasn't calculated."]}}, {"method": "HSE06", "program": "dft", "how": "r²SCAN's value, plus the change from r²SCAN to HSE06 in self-consistent single points, in 96 sites at 520 eV with one mean-value k-point.", "known_error": "It missed 5 measured barriers in oxides by 0.44 eV on average (at worst 1.17 too low).", "barrier_eV": 2.81}, {"method": "RPA+ on r²SCAN's orbitals", "program": "dft", "how": "r²SCAN's value, plus the change from r²SCAN to exact exchange with random-phase correlation and a local short-range correction, evaluated once on r²SCAN's orbitals. That is for the whole cell of 96 sites at 500 eV, without the cores' correlation, at the one k-point (½, ½, 0).", "known_error": "It missed 5 measured barriers in oxides by 0.47 eV on average (at worst 1.16 too low). Another k-point moved its change by up to 0.24 eV in a test with a small gap, and by 0.03 or less in four others.", "barrier_eV": 3.03, "each_run_with_its_scf": ["40.2 minutes on 32 vCPUs, with 33 GiB", "40.4 minutes on 32 vCPUs, with 33 GiB"]}, {"method": "RPA+ on HSE06's orbitals", "program": "dft", "how": "HSE06's value, plus the change from HSE06 to exact exchange with random-phase correlation and a local short-range correction, evaluated once on HSE06's orbitals. That is for the whole cell of 96 sites at 500 eV, without the cores' correlation, at the one k-point (½, ½, 0).", "known_error": "It missed 5 measured barriers in oxides by 0.47 eV on average (at worst 1.16 too low). Other k-points moved its change by up to 0.05 eV in five hops in Si and Ge.", "barrier_eV": 3.08, "each_run_with_its_scf": ["55.8 minutes on 60 vCPUs, with 47 GiB", "51.6 minutes on 60 vCPUs, with 47 GiB"]}, {"method": "CCSD(T) embedded in RPA+", "program": "dft", "how": "The value in RPA+ on HSE06's orbitals, plus the change when coupled cluster with singles, doubles and perturbative triples replaces it for a region around the defect, in the same cell and at the same k-point. It keeps about 8 to 11 virtual natural orbitals for each occupied one, with an MP2 correction for more. The rest of the crystal stays in RPA+.", "known_error": "It missed 5 measured barriers in oxides by 0.46 eV on average (at worst 1.13 too low). A larger region or more virtual orbitals moved it by up to 0.03 eV in five simple closed-shell hops.", "why_null": "It wasn't run, since a region of whole shells, with all the nearest neighbours of the atoms that change, would have over about 33 occupied orbitals, the limit that was set for these machines' memory.", "barrier_eV": null}], "structures": {"about": "r²SCAN's places in the smaller cell, in Å, of the atoms near the change, at the minimum and then at the saddle, where like atoms are paired by nearness. The saddle needn't lie beside the minimum, so the arrows needn't show a single hop, and an atom's periodic image may be nearer to the guest than the place that is shown.", "unit_cell_ang": [[5.154, 0.0, 0.0], [0.0, 5.226, 0.0], [-0.872, 0.0, 5.259]], "supercell_ang": [[-1.744, 0.0, 10.518], [9.436, 0.0, 5.259], [-0.872, 10.451, 5.259]], "atoms": ["Co 0.00 0.00 0.00 → -1.19 0.45 -0.78", "Zr -1.32 2.49 -1.11 → -0.42 2.80 -2.33", "O -0.02 0.80 -1.66 → 0.18 0.89 -1.83", "O 0.46 -1.58 -0.78 → 0.49 -1.60 -0.71", "O -0.46 1.58 0.78 → -0.40 1.31 0.63", "O 0.02 -0.80 1.66 → -0.02 -1.03 2.00", "O -2.85 1.29 -0.04 → -2.83 1.09 -0.02", "O 0.46 3.46 -0.80 → 0.50 3.55 -0.76", "O -1.91 3.90 -2.51 → -1.93 4.06 -2.59", "O -1.89 -1.34 -2.48 → -1.72 -0.96 -2.17", "O 0.92 4.35 -3.44 → 0.78 4.20 -3.30", "O -2.31 3.94 0.12 → -2.44 4.04 0.18", "O -2.33 1.35 -2.69 → -2.11 1.48 -2.77", "O 0.37 1.73 -4.37 → 0.32 1.86 -4.21", "O -2.31 -1.23 0.14 → -2.28 -1.31 0.24", "Zr -1.97 0.23 1.70 → -1.76 0.15 1.78", "Zr 1.97 -0.23 -1.70 → 1.87 -0.29 -1.52", "O 2.31 1.23 -0.14 → 2.39 1.24 -0.13", "Zr -3.49 -0.20 -1.51 → -3.65 -0.24 -1.47", "Zr 1.32 -2.49 1.11 → 1.27 -2.37 1.13", "Zr -0.81 0.17 -3.72 → -0.77 0.11 -3.80", "O 2.85 -1.29 0.04 → 2.88 -1.31 0.12", "Zr -0.79 5.46 -3.72 → -0.86 5.59 -3.78", "O -1.48 3.96 -5.12 → -1.48 3.98 -5.12", "Zr 1.66 4.99 -1.53 → 1.73 5.09 -1.49", "Zr 2.11 2.84 -4.17 → 2.24 2.82 -4.21", "Zr -3.05 2.83 -4.14 → -3.10 2.85 -4.18", "Zr -1.29 -2.86 -1.11 → -1.18 -2.81 -1.07"]}, "run_times": ["r²SCAN single point, in the DFT code, 2 runs (97 atoms): 25 to 27 s each on 16 vCPUs (AMD EPYC).", "HSE06 single point, in the DFT code, 2 runs (97 atoms): 183 to 267 s each on 16 vCPUs (AMD EPYC).", "RPA+ single point on r²SCAN's orbitals, in the DFT code, 2 runs (97 atoms): 2,414 to 2,423 s each on 32 vCPUs (AMD EPYC).", "RPA+ single point on HSE06's orbitals, in the DFT code, 2 runs (97 atoms): 3,097 to 3,351 s each on 60 vCPUs (Intel Xeon)."]}